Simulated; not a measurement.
{"formula": "TaMnRu2", "space_group": "P4/mmm", "property": "electric field gradients and quadrupole couplings", "method": {"name": "r²SCAN", "program": "dft", "known_error": "In our tests on 74 crystals, none a known magnet or with a U, 83 quadrupole couplings lay typically 10% from the measured ones, but small ones can be far off, and in four salts with nearly degenerate d orbitals Fe's Mössbauer splittings were mostly 1.6 to 3 times too large."}, "notes": ["The gradients are for atoms at rest. Vzz is the tensor's principal value of largest size. A coupling is the size of eQVzz/h, for the isotope's tabulated quadrupole moment Q (Stone, IAEA, INDC(NDS)-0833, 2021).", "Spin–orbit coupling is left out, which can move the gradients at and beside Ta. In our tests it moved some heavy elements' by next to nothing, and Bi's in Bi₂Se₃ by over half.", "The gradients are those of the magnetic state, whose order, uneven filling of the orbitals or slight distortion can give a site a gradient or an asymmetry that the structure's symmetry forbids. Where it makes a site's atoms differ, the largest is given. An NQR line leaves out the hyperfine field of that order, which would split it.", "The remaining notes are on the crystal's structure and ground state.", "A non-collinear magnetic order, of which none was calculated, may be lower.", "r²SCAN can give a metal moments that are too large, or that the real one lacks, and can choose the wrong order."], "caution": "Some of these results are doubtful; see the notes after them.", "structure": {"cell": {"a": 3.129, "c": 6.062}, "sites": [["Ta", "1a", 0, 0, 0], ["Mn", "1b", 0, 0, 0.5], ["Ru", "2h", 0.5, 0.5, 0.251]], "relaxed_in": "r²SCAN", "starting_structure": "a calculated one from the Open Quantum Materials Database"}, "values": {"sites": {"Ta": {"Vzz_1e21_V_per_m2": 3.47, "asymmetry": 0.01, "isotope": "181Ta", "quadrupole_coupling_size_MHz": 266, "highest_NQR_line_MHz": 57.1}, "Mn": {"Vzz_1e21_V_per_m2": 1.18, "asymmetry": 0.09, "Vzz_axis": "along c", "isotope": "55Mn", "quadrupole_coupling_size_MHz": 9.38, "highest_NQR_line_MHz": 2.81}, "Ru": {"Vzz_1e21_V_per_m2": -4.85, "asymmetry": 0.1, "isotope": "101Ru", "quadrupole_coupling_size_MHz": 53.9, "highest_NQR_line_MHz": 16.1}}}, "ground_state": {"method": "r²SCAN", "program": "dft", "energy_above_hull_meV_per_atom": 15, "magnetic_order": "antiferromagnetic"}, "notes_on_the_results": {"notes": ["By Löwdin's projections, Mn's d orbitals hold 5.48 electrons, and dxy + dx²−y² − (dxz + dyz)/2 − dz² is +0.04, with z along the axis of Vzz. These counts move charge from anions to cations, so they compare only between sites with like neighbours, and to about 0.03 electron. A positive imbalance makes Vzz more positive, but uneven p orbitals, which aren't counted, often outweigh it.", "At Ta and Ru, a coarser mesh of k-points may change the gradient by up to a quarter, or by 0.04 × 10²¹ V/m² where it is small.", "The remaining notes are on the crystal's structure and ground state.", "The crystal lies 15 meV per atom above another structure of this formula, one from the Materials Project in space group Fm-3m."]}, "run_times": {"this_property": ["r²SCAN single point with electric field gradients, 2 runs (16 atoms, spin-polarised): 43 s (384 k-points) and 82 s (864 k-points) on 16 vCPUs (AMD EPYC).", "r²SCAN single point (16 atoms, 384 k-points, spin-polarised): 2.5 min on 16 vCPUs (Intel Xeon).", "Together these used 73 vCPU-minutes."]}}